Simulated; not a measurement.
{"formula": "BaV6O11", "space_group": "Cmcm", "property": "lattice thermal conductivity", "of": {"temperature_K": 300}, "method": {"name": "the phonons' Boltzmann equation with three-phonon, four-phonon and isotope scattering but none by spins, and wave-like tunnelling between branches, on forces from r²SCAN+U", "program": "The DFT code, phono3py 4.13 and FourPhonon 1.3, with our own scripts for the force constants", "known_error": "Our test against measurement left out runs that failed such a check."}, "notes": ["Those differ slightly, which adds to the error of any difference between the runs, and can by itself fail a check.", "The crystal is taken as perfectly ordered, and any mixing of its elements on one kind of site, as in a solid solution, would usually lower the conductivity, and greatly if their masses differ widely.", "The forces are those of the ferromagnetic state that was calculated, at 0 K. Heat that the spins carry is left out, and so is their scattering of phonons. That scattering would lower the lattice's part, above all where the spins are disordered. In our test at 300 K, MnF₂, MnO and MnTe, and NiO and Fe₂O₃ with a U, came out at 0.7 to 1.4 times their measured conductivities, but Cr₂O₃ at 3.4 times.", "An element's sites are numbered in the order in which the structure lists them.", "Wavevectors q are in the reciprocal axes of the conventional cell.", "The remaining notes are on the crystal's structure and ground state.", "In our tests on oxides, the gap in r²SCAN with a U missed measured ones by 0.5 eV on average, and was about as often too wide as too narrow.", "r²SCAN+U can choose the wrong magnetic order, or give one to a crystal that really has none.", "With a U, an order of the d orbitals can distort a crystal far more than it really does."], "caution": "Some of these results are doubtful; see the notes after them.", "values": {"conductivity_W_per_m_K": null}, "structure": {"cell": {"a": 5.801, "b": 10.159, "c": 13.315}, "sites": [["Ba", "4c", 0, 0.1692, 0.25], ["V", "4a", 0, 0, 0], ["V", "4c", 0, 0.834, 0.25], ["V", "8d", 0.25, 0.25, 0], ["V", "8f", 0, 0.4965, 0.6469], ["O", "4c", 0, 0.6529, 0.25], ["O", "8f", 0, 0.1716, 0.5847], ["O", "8f", 0, 0.3262, 0.0765], ["O", "8g", 0.2212, 0.4279, 0.25], ["O", "16h", 0.2429, 0.0885, 0.0783]], "relaxed_in": "r²SCAN+U (U = 1 eV on V)", "starting_structure": "a calculated one from the Materials Project"}, "ground_state": {"method": "r²SCAN+U", "program": "dft", "energy_above_hull_meV_per_atom": 10, "magnetic_order": "ferromagnetic"}, "notes_on_the_results": {"notes": ["The conductivity isn't settled, since the fitted force constants miss the cubic forces by 50.4%, where the limit is 25%. That is a failure of the fit, which in a magnet or a metal can come of the electrons changing their state as the atoms move.", "The mesh of phonons is too coarse for it. The solution itself came to 4.88 W/(m K), as a mean over directions. That and the figures below may be far off, and count as no values. The force constants were fitted to the forces in 40 randomly displaced supercells, with Born charges found by perturbation theory with PBEsol+U, on the crystal as relaxed in that, with a U of 2.4 eV on V.", "By direction, the solution came to 5.51 W/(m K) along a, 4.41 along b and 4.71 along c.", "The heat capacity is 2.96 MJ/(m³ K). In displacements as large as classical thermal motion's, the cubic forces are 19% of the harmonic ones. The strongest bonds set that figure, which says little of a loosely held atom. Over all the modes, most of which carry little heat, the phonons' widths are on average 1.9% of their frequencies. Four-phonon collisions make 2% of the scattering of those that carry the heat.", "Half of the heat is carried by phonons below 75 cm⁻¹, and nine tenths below 213, in a spectrum that reaches 709 and whose widest gap runs from 639 to 676. Half is carried by free paths of over 31 nm, in modes that hold 0.49% of the heat capacity. Half is carried by phonons that are faster than 3.5 km/s, and half by those that live longer than 10 ps. These medians follow whichever modes still carry the heat, so more scattering can raise them.", "By frequency, in steps of 50 cm⁻¹ from zero, the shares of the heat are 23, 52, 8, 6, 4 and 2%, with 5% above 300. By branch, counted from the lowest at each wavevector, the first 6 carry 18, 23, 20, 5, 10 and 1%, and the other 102 together 23%.", "These are the 8 modes with the largest shares of the heat on this mesh of 126 wavevectors, each with its number of equivalent wavevectors, its frequency, speed and lifetime, and their joint share: branch 3 at q = (1/7, 0, 0), ×2, 65 cm⁻¹, 7.2 km/s, 22 ps, 7.0%; branch 5 at q = (1/7, 0, 1/3), ×4, 83 cm⁻¹, 5.7 km/s, 14 ps, 5.1%; branch 3 at q = (0, 0, 1/3), ×2, 60 cm⁻¹, 6.3 km/s, 16 ps, 4.4%; branch 3 at q = (0, 1/3, 0), ×2, 81 cm⁻¹, 6.0 km/s, 13 ps, 4.1%; branch 2 at q = (0, 0, 1/3), ×2, 33 cm⁻¹, 3.8 km/s, 36 ps, 3.6%; branch 1 at q = (0, 0, 1/3), ×2, 33 cm⁻¹, 3.9 km/s, 31 ps, 3.1%; branch 2 at q = (0, 1/3, 0), ×2, 45 cm⁻¹, 3.9 km/s, 21 ps, 2.9%; branch 2 at q = (1/7, 0, 0), ×2, 32 cm⁻¹, 3.9 km/s, 29 ps, 2.6%. The modes nearest Γ also stand for the longer waves that the mesh misses, so their shares, and those of the lowest frequencies, depend on the mesh.", "It would be 2% higher without four-phonon scattering, the same with one isotope of each element, and the same by relaxation times. Tunnelling between modes gives 13% of it, or 0.63 W/(m K), which is left out of the shares of the heat above. Our own correction for the longest sound waves, which phono3py's mesh samples poorly, gives 18% of the conductivity. In grains of 100 nm, whose walls scatter every phonon, it is 3.51 W/(m K), or 72% as much. Of the heat in those grains, tunnelling aside, half is carried below 82 cm⁻¹ and nine tenths below 254, and the lowest three branches carry 52%. With the bulk crystal's tunnelling, the conductivity within such a grain is 3.95 W/(m K) along a, 3.36 along b and 3.23 along c. Tunnelling isn't calculated again for the mean values without four-phonon scattering, with one isotope of each element and in grains, but is held at 0.63 W/(m K).", "By the fitted force constants, the lowest optical mode at Γ is 87 cm⁻¹, moving the atoms mostly along a, with 70% of its kinetic energy on V (42% on V3 and 15% on V1) and 30% on O (13% on O5); and the lowest mode of the waves that double the cell, at q = (0, 0, 1/2), is 49 cm⁻¹, moving the atoms mostly along a, with 48% of its kinetic energy on V (18% on V3 and 15% on V4), 26% on Ba and 26% on O.", "A separate calculation of its harmonic spectrum, by frozen waves, found no imaginary mode at its own wavevectors.", "The remaining notes are on the crystal's structure and ground state.", "The crystal's relaxation began in space group P6_3/mmc with 36 atoms in the primitive cell, and didn't keep that symmetry."]}, "run_times": {"this_property": ["Drawing of randomly displaced supercells: 2 s on 4 vCPUs (Intel Xeon).", "r²SCAN+U single point, 30 runs (spin-polarised): from 6.0 min (108 atoms, 20 k-points) to 56 min (144 atoms, 20 k-points) on 16 vCPUs (AMD EPYC), summing to 9.9 h.", "r²SCAN+U single point, 12 runs (spin-polarised): from 6.3 min (108 atoms, 48 k-points) to 1.9 h (180 atoms, 36 k-points) on 32 vCPUs, summing to 8.4 h.", "r²SCAN+U single point, with its SCF unconverged (144 atoms, 15 k-points, spin-polarised): 2.9 h on 16 vCPUs (AMD EPYC).", "r²SCAN+U single point, 2 runs (144 atoms, spin-polarised): 27 min (18 k-points) and 3.8 h (15 k-points) on 32 vCPUs.", "PBEsol+U single point, 2 runs (36 atoms, 32 k-points, spin-polarised): 40 to 48 s each on 4 vCPUs (AMD EPYC).", "PBEsol+U single point (36 atoms, 128 k-points, spin-polarised): 28 s on 16 vCPUs (AMD EPYC).", "PBEsol+U search for the lowest filling of the orbitals (36 atoms, 12 k-points, spin-polarised, light settings): 15 min on 4 vCPUs (AMD EPYC).", "PBEsol+U relaxation, 2 runs (36 atoms, spin-polarised): 31 s (147 k-points, 2 steps) and 54 s (75 k-points, 9 steps) on 16 vCPUs (AMD EPYC).", "PBEsol+U single point with band energies, 2 runs (36 atoms, 147 k-points, spin-polarised): 32 s (bands at 12 k-points) and 63 s (bands at 78 k-points) on 16 vCPUs (AMD EPYC).", "PBEsol+U DFPT permittivity and Born charges with their ground state (36 atoms, 147 k-points, 256-point k-mesh for the field's response in a reduced basis, spin-polarised): 34 min on 32 vCPUs (Intel Xeon).", "phono3py and FourPhonon, phonon Boltzmann transport with three-phonon scattering and randomly sampled four-phonon processes, after a fit of force constants to given forces (36 atoms, 126 three-phonon q-points): 6.8 min on 16 vCPUs (AMD EPYC).", "Together these used 631 vCPU-hours."]}}